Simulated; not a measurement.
{"formula": "K2NaGa3F12", "space_group": "R-3m", "property": "spin–orbit splittings at the band edges", "method": {"name": "r²SCAN with spin–orbit coupling", "program": "dft", "known_error": "In our tests on 11 semiconductors with no atom heavier than tellurium, r²SCAN's split-off energies were typically 5% under the measured ones (in Carrier and Wei, arXiv:cond-mat/0403409), while its gaps are usually too narrow, and its spin splittings have had only one test against measurement (Sakano et al., arXiv:1205.3005)."}, "notes": ["The bands, and so the gap, were made self-consistent with spin–orbit coupling, with no atom moved.", "The crystal has an inversion, which with time reversal keeps every level twofold, so no band's spins are split.", "Coordinates of k are in the reciprocal axes of the conventional cell.", "The remaining notes are on the crystal's structure and ground state.", "The gap of a halide in r²SCAN is typically 25 to 35% too narrow, by our tests."], "structure": {"cell": {"a": 7.311, "c": 17.073}, "sites": [["K", "6c", 0, 0, 0.3724], ["Na", "3a", 0, 0, 0], ["Ga", "9d", 0.5, 0, 0.5], ["F", "18h", 0.1284, 0.8716, 0.1636], ["F", "18h", 0.1636, 0.8364, 0.7262]], "relaxed_in": "r²SCAN", "starting_structure": "a calculated one from the Alexandria database"}, "values": {"r²SCAN_gap_without_the_coupling_eV": 6.37, "r²SCAN_gap_with_the_coupling_eV": 6.37, "valence_top_at": "zone-boundary point k = (0, 0, 1.5)", "conduction_bottom_at": "Γ", "valence_spin_splitting_meV": 0, "valence_spin_splitting_coefficient_α_eV_Å": 0, "conduction_spin_splitting_meV": 0, "conduction_spin_splitting_coefficient_α_eV_Å": 0}, "ground_state": {"method": "r²SCAN", "program": "dft", "energy_above_hull_meV_per_atom": 28, "magnetic_order": "none"}, "notes_on_the_results": {"notes": ["Without the coupling, neither edge is a threefold level that lies clear of the other bands, so no split-off energy is given.", "The remaining notes are on the crystal's structure and ground state.", "The crystal lies 28 meV per atom above another structure of this formula, one built by analogy with a form of K₂NaAl₃F₁₂, in space group P2_1/m."]}, "run_times": {"this_property": ["r²SCAN+SOC single point with band energies (18 atoms, 50 k-points, with a search for the band edges over many further k-points): 18 s on 16 vCPUs (Intel Xeon)."]}}